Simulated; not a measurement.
{"formula": "U4Al7Si5", "space_group": "I4/mmm", "property": "surface energy and work function", "of": {"face": "(0 0 1)", "terminations": ["4 Al, with 4 Al at 0.11 Å beneath it as cut", "Si, with 3 Al at 0.30 Å beneath it as cut"]}, "method": {"name": "r²SCAN on a slab", "program": "dft", "known_error": "In our r²SCAN tests on four faces of Fe and Ni, work functions were 0.25 to 1.0 eV too low, and Fe's mean surface energy matched measurement; other magnets' are untested."}, "notes": ["The slab was started in the crystal's magnetic order, and no other was tried at the face.", "Its f electrons can settle in other orbitals than the crystal's, which isn't checked directly. In our tests that moved a metal's surface energy by about 0.1 J/m², and made an oxide's far too high.", "The surface stress is rough: in our test on one face of a metal, it went from 0.8 to 1.9 N/m with the mesh and the thickness.", "The moments are sizes, for each element's outermost atoms, however deep those lie. Each is within a sphere whose radius is about 0.4 of its atom's shortest bond, so a change in that bond at the face changes the value by that alone.", "The cut breaks 22.8 U–Al (3.05 to 3.06 Å), 17.1 Al–Al (2.90 to 3.00 Å) and 5.7 Al–Si (2.76 Å) bonds per nm², for the two new faces together.", "The slab's two sides differ, so its energy and stress are their means, and any pair of numbers is in the order of the terminations.", "The slab is bare and stoichiometric. A learned potential (PET-OMat) chose its cut and starting positions, from which r²SCAN relaxed it, with its middle held. A reconstruction may have been missed, and no other thickness was tried.", "The values leave out spin–orbit coupling.", "The remaining notes are on the crystal's structure and ground state.", "A partly filled 5f shell has several states in r²SCAN, and a calculation can end in one that is up to 0.1 eV per atom above the lowest, with another gap and another ranking of the magnetic orders. In our tests, r²SCAN's volumes for metals with moments on uranium ran from 4% too small to 7% too large.", "DFT can miss strong correlation in the 5f bands of uranium, so the real states at the Fermi level may be quite different.", "r²SCAN can give a metal moments that are too large, or that the real one lacks, and can choose the wrong order."], "caution": "Some of these results are doubtful; see the notes after them.", "structure": {"cell": {"a": 8.375, "c": 16.698}, "sites": [["U", "16m", 0.2442, 0.2442, 0.1169], ["Al", "4e", 0, 0, 0.3751], ["Al", "8g", 0, 0.5, 0.1267], ["Al", "16n", 0, 0.2465, 0.2533], ["Si", "4e", 0, 0, 0.144], ["Si", "8i", 0.2848, 0, 0], ["Si", "8j", 0.2359, 0.5, 0]], "relaxed_in": "r²SCAN", "starting_structure": "a measured one from the Crystallography Open Database", "slab": {"atoms": 64, "thickness_A": 16.7, "surface_cell": {"a": 8.38, "b": 8.38, "gamma": 90.0}}}, "values": {"mean_surface_energy_J_per_m2": 1.5, "work_function_eV": [3.98, 3.46], "mean_tensile_surface_stress_averaged_over_directions_N_per_m": 0.7, "outer_atoms_move_out_from_slab_middle_A": [{"Al": -0.02}, {"Si": -0.31}], "moment_within_spheres_of_topmost_atoms_μB": [{"U": 2.08}, {"U": 2.26}], "their_moment_within_spheres_in_the_crystal_μB": [{"U": 1.94}, {"U": 1.94}]}, "ground_state": {"method": "r²SCAN", "program": "dft", "energy_above_hull_meV_per_atom": 3, "magnetic_order": "antiferromagnetic"}, "notes_on_the_results": {"notes": ["Those differ slightly, which adds to the error of any difference between the runs, and can by itself fail a check.", "The remaining notes are on the crystal's structure and ground state.", "The ground state's moments on uranium are the spins alone, without the orbital moments that spin–orbit coupling brings. The real moments on uranium, and their order, may be quite different, and in many such metals they vanish."]}, "run_times": {"this_property": ["The learned potential PET-OMat, first guess at the structure, which DFT may not use (32 atoms): 12 s on 4 vCPUs (AMD EPYC).", "The learned potential PET-OMat, screening and relaxations of candidate slabs, 4 runs: from 93 s (at most 96 atoms, 1 face) to 4.3 min (at most 96 atoms, 7 faces) on 16 vCPUs, summing to 10 min.", "r²SCAN relaxation in a fixed cell, 5 runs (spin-polarised, cell with vacuum): from 5.5 min (64 atoms, 25 k-points, 10 steps) to 26 min (64 atoms, 20 k-points, 11 steps) on 16 vCPUs (AMD EPYC), summing to 73 min.", "r²SCAN single point, 7 runs (spin-polarised): from 4.3 min (32 atoms, 392 k-points) to 17 min (96 atoms, 30 k-points, cell with vacuum) on 16 vCPUs (AMD EPYC), summing to 59 min.", "r²SCAN single point, with its SCF unconverged (64 atoms, 42 k-points, spin-polarised, cell with vacuum): 2.0 h on 16 vCPUs (AMD EPYC).", "r²SCAN single point (64 atoms, 42 k-points, spin-polarised, cell with vacuum): 4.1 h on 32 vCPUs (Intel Xeon).", "Together these used 201 vCPU-hours.", "These runs were for 5 cuts of its faces together."]}}